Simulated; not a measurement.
{"material": "amorphous In₅₀Hf₂₆Zr₂₄ oxide", "nominal_atomic_percent": {"Hf": 9.45, "In": 18.18, "O": 63.64, "Zr": 8.73}, "how_its_cells_were_made": "The learned potential PET-MAD-S 1.6 cooled 6 melts of about 99 atoms (starting temperature 4100 to 4500 K) at 91 to 99 K/ps, with its pressure corrected to DFT's, to 45% of their starting temperature, and then to 300 K in a few ps. VASP, in r²SCAN+rVV10 without spin, then relaxed each glass's atoms and volume at 0 K. Springs kept the hot anions from pairing. So fast a quench leaves more disorder than a real glass has, and the composition may really crystallise or unmix.", "cell": "Number 4 of 6. One cell's values scatter about the glass's.", "atoms_in_the_cell": {"Hf": 9, "In": 18, "O": 63, "Zr": 9}, "structure": {"method": "A learned potential's quench, last relaxed in r²SCAN+rVV10 by our DFT code.", "cubic_cell_side_angstrom": 10.834, "positions_angstrom": {"Hf": [[8.42, 5.27, 4.93], [2.98, 6.2, 4.55], [5.2, 9.64, 6.96], [5.83, 6.03, 2.97], [0.28, 0.89, 2.56], [2.46, 9.9, 4.48], [8.6, 6.09, 0.18], [0.16, 10.05, 7.5], [5.57, 0.39, 3.71]], "In": [[6.27, 3.17, 1.15], [0.73, 5.69, 10.25], [8.65, 10.02, 4.85], [0.34, 8.45, 1.79], [3.96, 8.32, 1.51], [3.49, 0.53, 1.32], [2.52, 7.54, 7.49], [2.53, 2.7, 4.83], [9.9, 10.49, 10.41], [5.72, 6.39, 6.46], [3.88, 5.16, 10.44], [4.25, 1.91, 8.38], [1.6, 2.47, 10.51], [2.34, 4.36, 7.59], [10.18, 2.88, 7.08], [10.64, 7.38, 4.98], [8.6, 2.47, 3.54], [6.39, 0.33, 10.75]], "O": [[9.06, 3.43, 5.41], [2.39, 5.99, 9.02], [3.91, 3.23, 6.52], [7.19, 10.12, 3.28], [2.18, 9.16, 0.54], [6.95, 6.69, 4.66], [5.91, 7.98, 2.38], [7.18, 9.26, 0.27], [1.71, 0.91, 4.37], [2.09, 4.54, 3.83], [8.13, 2.43, 1.44], [5.82, 2.39, 9.89], [1.94, 4.38, 0.63], [6.6, 8.0, 7.53], [1.25, 2.99, 6.5], [5.52, 1.18, 1.69], [9.35, 9.37, 8.72], [0.94, 6.55, 1.43], [4.77, 5.17, 4.79], [6.93, 4.66, 6.56], [9.93, 10.24, 1.56], [4.62, 9.84, 10.8], [4.44, 2.19, 4.07], [9.66, 0.77, 7.07], [1.18, 9.91, 2.94], [5.19, 5.27, 8.52], [3.16, 3.44, 9.27], [9.88, 6.39, 9.25], [8.51, 2.9, 8.36], [7.11, 10.38, 6.29], [9.29, 6.32, 6.43], [9.39, 7.82, 0.78], [10.61, 2.95, 2.9], [9.78, 8.82, 6.32], [4.1, 7.66, 5.99], [3.1, 1.02, 10.16], [0.81, 0.2, 9.18], [6.28, 10.38, 8.69], [1.72, 7.81, 4.27], [4.14, 8.54, 8.5], [6.2, 2.19, 7.27], [8.29, 0.92, 9.89], [1.26, 8.63, 8.66], [1.82, 5.97, 6.3], [6.88, 1.69, 4.57], [3.92, 10.04, 2.85], [1.99, 1.78, 1.77], [3.77, 0.04, 7.79], [5.07, 4.74, 1.39], [10.12, 5.64, 3.79], [9.68, 0.74, 4.02], [7.01, 4.19, 3.7], [1.67, 9.57, 6.29], [7.44, 6.94, 9.57], [7.61, 6.29, 1.9], [4.66, 7.09, 10.76], [4.49, 10.36, 5.22], [9.39, 8.41, 3.59], [0.14, 3.49, 9.2], [3.82, 6.71, 2.84], [7.58, 4.31, 10.36], [9.97, 4.62, 0.67], [10.59, 1.64, 0.46]], "Zr": [[0.6, 4.69, 2.4], [9.24, 2.89, 10.44], [5.88, 8.26, 9.71], [6.65, 3.92, 8.56], [7.72, 0.81, 7.81], [7.85, 8.51, 2.1], [8.77, 7.56, 8.01], [5.72, 3.23, 5.31], [2.72, 9.9, 9.53]]}}, "density": {"method": "The volume that VASP's r²SCAN+rVV10 gave after the learned potential's quench.", "known_error": "It was 4% from the measured density (root mean square) in 45 oxide glasses and dense films.", "g_per_cm3": 7.18}, "thermal_conductivity": {"method": "Calculated by the harmonic theory of Allen and Feldman, in r²SCAN+rVV10 without spin, by our plane-wave PAW DFT code. That relaxed the cell's atoms again at its volume, to 0.003 eV/Å, and found its force constants by perturbation theory, at 500 eV and Γ. They were interpolated to 4×4×4 wavevectors, with the long-ranged forces of the Born charges. A mode's diffusivity sums its couplings to the others by the heat flux, and we gave that sum's delta function a Gaussian's standard deviation of 1.1 meV, which is four spacings of the lower half of the modes. The modes have Bose–Einstein statistics, and the structure is frozen at every temperature. Anharmonicity, the long free paths of sound waves, any electrons' heat and a film's interfaces are left out.", "known_error": "It usually reads low, and it failed its check on films. For about 55 bulk oxide glasses at room temperature, it gave a median 0.8 of the measured value, and 0.65 to 1.1 for eight in ten. About a quarter of those were measured as diffusivities, which we multiplied by our own heat capacities. For 19 oxide and nitride films the median was 0.8 too, but that range was 0.5 to 1.6, and it predicted the changes between one laboratory's films no better than assuming none. In–Zn and In–Ga–Zn oxides read 0.45 to 0.75, and no oxide of Hf or Zr could be checked. Other temperatures are nearly unchecked, and the cold values can be much lower still, as Si₃N₄'s was at 100 K.", "at_300_k_w_per_m_k": 0.857, "along_x_y_and_z_at_300_k_w_per_m_k": [0.846, 0.872, 0.852], "by_temperature_w_per_m_k": {"100 K": 0.437, "150 K": 0.599, "200 K": 0.717, "250 K": 0.8, "300 K": 0.857, "400 K": 0.926, "500 K": 0.963, "600 K": 0.985}}, "dielectric_response": {"method": "Perturbation theory in r²SCAN+rVV10 by our DFT code, on a shifted 2×2×2 mesh, with the ions' part from the harmonic modes at Γ. One soft mode can dominate that part in a cell.", "known_error": "These weren't themselves checked against measurements. In 356 oxide cells both constants were a median 2% above those of a method in VASP, whose static constant erred by about 25% against measured oxides. That one was 1.6 to 1.8 times too high for five of nine films with much La or Zr, and only 0.4 to 0.6 of the four highest measured constants, those of Nb₂O₅, SrTa₂O₆, LaLuO₃ and a bismuth borate.", "electronic_dielectric_constant": 4.44, "static_dielectric_constant": 20.4, "mean_born_charges_e": {"Hf": 5.01, "In": 3.37, "O": -2.39, "Zr": 5.0}}, "run_times": ["r²SCAN+rVV10 relaxation, perturbation theory with a field and Allen–Feldman sums in our DFT code (99 atoms): 635 s on 16 vCPUs (AMD EPYC)."]}